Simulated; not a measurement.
{"formula": "Sr7CaCo2Fe6O24", "space_group": "Amm2", "property": "orbital make-up of the electronic states", "method": {"name": "r²SCAN+U (U = 2.3 eV on Co and 2.5 eV on Fe), with Löwdin's projections of the states", "program": "our DFT code", "known_error": "In our tests on eleven compounds of Cr to Ni, VASP's U, which acts on other orbitals than our DFT code's, gave the d states 1 to 9 points more of the valence edge, in one made the lowest empty state another band's, and moved the d states' centre up by up to 0.4 eV and the anion's p down by up to 0.6 in the five where those were compared, while another choice of orbitals often changes a share by 10 to 60% of itself."}, "notes": ["Our DFT code projects the states on free atoms' orbitals, made orthogonal by Löwdin's method, and our own script averages over energy, so counts and shares are approximate.", "A shell's centre is the mean energy of the middle 80% of its filled states, over all its element's atoms, and its marks are the means around their 10% and 90% points. Its count includes its share of the bonds, so a formally empty shell has one too.", "What a shell has below the lowest energy that is counted, as in the 2s bands of N, O and F, is left out, so its count can be short.", "Energies are from the Fermi level, and states are counted down to −12 eV. A shell may have gaps between its marks, so its centre is a mean and needn't be a level. Weight in a distant band can pull a mark far out, and the centre too.", "The U lowers the filled states of the shell that it acts on and raises the empty ones, so these figures depend on its size.", "Densities of states are of both spins, and are converged to about 5%, except beside narrow peaks and in dips. Those at the Fermi level are averaged over about 0.1 eV, so beside a steep edge they take in its tail.", "The rest of the states lies in shells that aren't named, such as most elements' outer s, or in no orbital, as between the atoms. Most metals' empty p shells aren't projected on, so their neighbours' counts and shares take in part of that weight.", "The empty d shells of Sr and Ca are projected on for the shares, and not for the counts.", "The d shells of Sr and Ca are wide enough to take in part of the neighbours' states, so their weight at the Fermi level can be too high.", "The remaining notes are on the crystal's structure and ground state.", "r²SCAN+U can choose the wrong magnetic order, or give one to a crystal that really has none."], "caution": "The crystal's structure or ground state is in some doubt; see the notes after the results.", "structure": {"cell": {"a": 7.702, "b": 10.804, "c": 10.848}, "sites": [["Sr", "2a", 0, 0, 0], ["Sr", "2a", 0, 0, 0.4975], ["Sr", "2b", 0.5, 0, 0.0008], ["Sr", "4d", 0, 0.2479, 0.2486], ["Sr", "4e", 0.5, 0.2479, 0.2487], ["Ca", "2b", 0.5, 0, 0.4949], ["Co", "4c", 0.2507, 0, 0.2494], ["Fe", "4c", 0.2508, 0, 0.7479], ["Fe", "8f", 0.2508, 0.2492, 0.4988], ["O", "2a", 0, 0, 0.2546], ["O", "2a", 0, 0, 0.7552], ["O", "2b", 0.5, 0, 0.245], ["O", "2b", 0.5, 0, 0.7368], ["O", "4d", 0, 0.2503, 0.4925], ["O", "4e", 0.5, 0.2459, 0.5049], ["O", "8f", 0.2458, 0.1247, 0.1237], ["O", "8f", 0.258, 0.1259, 0.8738], ["O", "8f", 0.2588, 0.1226, 0.3761], ["O", "8f", 0.2438, 0.1251, 0.623]], "relaxed_in": "r²SCAN+U (U = 2.3 eV on Co and 2.5 eV on Fe)", "starting_structure": "a calculated one from the Materials Project"}, "values": {"filled_shells": {"Co 3d": {"electrons_per_atom": 6.7, "centre_eV": -5.31, "lower_mark_eV": -7.3, "upper_mark_eV": -1.7}, "Fe 3d": {"electrons_per_atom": 5.6, "centre_eV": -6.06, "lower_mark_eV": -7.5, "upper_mark_eV": -2.4}, "O 2p": {"electrons_per_atom": 5.1, "centre_eV": -2.63, "lower_mark_eV": -5.7, "upper_mark_eV": -0.8}}, "states_at_the_fermi_level_per_eV_per_atom": 0.11, "mean_states_per_eV_per_atom_in_ranges_from_the_fermi_level": {"−1.5 to 0 eV": 0.67, "−0.3 to 0 eV": 0.2, "0 to 0.3 eV": 0.11, "0 to 1.5 eV": 0.19}, "shares_at_the_fermi_level_percent": {"O 2p": 75, "Fe 3d": 14, "Co 3d": 5, "the rest": 5}, "states_at_the_fermi_level_per_eV_per_atom_of_its_element": {"Sr 4d": 0.002, "Ca 3d": 0.002, "Co 3d": 0.12, "Fe 3d": 0.11, "O 2p": 0.14}}, "ground_state": {"method": "r²SCAN+U", "program": "our DFT code", "energy_above_hull_meV_per_atom": 36, "magnetic_order": "ferromagnetic", "kind_of_order_is_decided_in_this_method": false}, "notes_on_the_results": {"notes": ["Within 1.5 eV of the Fermi level the density of states, per eV and atom and averaged over about 0.1 eV, is highest (1.15) at −1.35 eV. It stays above half of that from −2.88 to −0.63 eV, which reaches beyond those 1.5 eV. Within 1.5 eV of the Fermi level it is lowest (0.11) at +0.05 eV.", "The remaining notes are on the crystal's structure and ground state.", "The magnetic order is undecided, since the lowest states are too close to rank with confidence.", "The electrons with a U may settle in several states, and this is the lowest that a search found in this cell.", "The crystal comes out as a metal with its U, which suits insulators: a U favours moments, and an order of charges or orbitals that would open a gap can be missed."]}, "run_times": {"this_property": ["Our DFT code, r²SCAN+U single point with density of states, 2 runs (40 atoms, 5×5×5 k-mesh, 9×9×9 k-mesh for the density of states, spin-polarised): 12 to 16 min each on 16 vCPUs (AMD EPYC).", "Of these, the runs added for the analysis of the shells (methods run: r²SCAN+U) used 4.2 vCPU-hours.", "Of these, the runs added for the analysis of the Fermi level (methods run: r²SCAN+U) used 3.3 vCPU-hours.", "A calculation may also rest on runs that weren't added for it."]}}